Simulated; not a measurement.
{"step": "CH2CHCHCH2* → CH2CHCHCH* + H*", "face": "Mo(110)", "about": "Part of a network of reactions for the thermal atomic layer deposition of Mo on itself. The slab was cut from the crystal at rev-vdW-DF2's lattice (a = 3.149 Å), and is 6.7 Å thick, with its lowest 50% of atoms held. In rev-vdW-DF2's tests of this slab with Cl, CO and an adatom, a finer k-mesh than the energies' moved an energy of adsorption by up to 0.03 eV (1.5%), a wider cell (where the site was the same) by 0.02 eV (0.8%), and more held layers by 0.02 eV (0.9%), where the percentages are of those energies' mean size. ", "method": "Plane-wave PAW DFT in our DFT code. rev-vdW-DF2 made the structures and vibrations, from starts that learned potentials proposed, and r²SCAN+rVV10, optB88-vdW and RPBE are single points on those structures. optB88-vdW is close kin to rev-vdW-DF2, so their agreement shows little, and RPBE has no dispersion, so it binds large fragments too weakly. A star marks what is adsorbed. Each fragment is alone in its cell on a clean face, where a film that grows is crowded and rough. Energies are electronic, with no zero-point energy unless they say so. The slab is Mo64, with its lowest 32 atoms held, in a cell of 1.12 nm² by 22.5 Å, with a dipole correction. Its k-mesh is 2×2 shifted for structures and 3×3 for energies, which are extrapolated from a Gaussian smearing of 0.2 eV. Each energy had a search for lower electronic states. rev-vdW-DF2's also tested for a magnet, and the other methods have spin only where it found one. Wavenumbers are with the slab held still, so by the reduced mass the stretch of a bond to one of its atoms is too low, by up to about half where that atom is much the lighter. Reactants and products are each at their lowest found, and apart, from runs that aren't among those timed here. Free molecules and solids were relaxed in rev-vdW-DF2 too, in cells and meshes of their own, and each method has one cutoff for them and the slab. Atoms count as bonded within 1.22 times the sum of their covalent radii plus 0.1 Å, and hollows of different stacking aren't told apart.", "search": "The learned potential PET-MAD began 18 scans and 40 guesses with the bonds half made, and refined the lowest, which it also tried at 24 other places. Another learned potential climbed from 32 copies of the lowest tops. DFT tried 4 of the lowest paths, and a lower one may exist. Moves between sites and conformers are taken to be faster than the step. One calculator jumped between all these structures, which is the likely cause of any warning on its trajectory's energy.", "known_errors": ["Against 15 barriers of small molecules on Ru, Rh, Ir and NiAl, derived from measurements (three are those of functionals that match molecular beams, one of them RPBE), the mean absolute error was 0.41 eV (46% of the mean size) in rev-vdW-DF2, 0.50 (55%) in r²SCAN+rVV10, 0.35 (39%) in optB88-vdW and 0.16 (18%) in RPBE. On average rev-vdW-DF2 put the 7 from the gas 0.56 eV (77%) too low, the 5 splittings on the surface 0.29 eV (31%) too low and the 3 recombinations 0.28 eV (22%) too high. In rev-vdW-DF2, 29 differences between them of over 0.2 eV (0.87 on average) were 58% off, and 86% had the right sign. So rev-vdW-DF2 missed our pass mark (0.2 eV and 25%, with differences under 50% off and 85% right in sign). RPBE met it. Trends between faces are barely tested. No measured case had a halogen, a precursor or a large ligand, or was on Mo or a silicide.", "A random 162 steps were searched again on PET-MAD alone, about three times as hard and from another seed. In rev-vdW-DF2 its top was over 0.1 eV lower (about 14% of a typical barrier) in 24, and that much higher in 11. Only 10 of the lower ones were converged saddles that lead to the products, and those were at most 0.5 eV lower.", "As a test of the program alone, VASP made r²SCAN+rVV10 single points on the same structures for 1099 steps of smaller fragments without spin. Its barriers differed from our DFT code's by a mean 0.004 eV (0.6% of their mean size), and by at most 0.03."], "outcome": "The top is a saddle that was converged on DFT's forces, with a negative curvature along its mode. DFT relaxations from its two sides gave the structures before and after it. Those could stop at 0.05 eV/Å, so either may be a shelf and no true minimum.", "top_above_the_reactants_eV": {"rev-vdW-DF2": 0.6, "r²SCAN+rVV10": 0.67, "optB88-vdW": 0.58, "RPBE": 0.58, "range": "0.09 eV, 15% of their mean size (0.09 eV without RPBE)"}, "top_above_the_free_molecule_eV": {"rev-vdW-DF2": -2.3, "r²SCAN+rVV10": -2.6, "optB88-vdW": -2.09, "RPBE": -0.92, "range": "1.68 eV, 85% of their mean size (0.51 eV without RPBE)", "signs": "agree"}, "reaction_energy_eV": {"rev-vdW-DF2": -0.43, "r²SCAN+rVV10": -0.48, "optB88-vdW": -0.4, "RPBE": -0.38, "range": "0.10 eV, 24% of their mean size (0.08 eV without RPBE)", "signs": "agree"}, "rates": {"about": "By transition-state theory, at kT/h over the highest in free energy of the top and the two sides, with no tunnelling, diffusion or count of equivalent paths. Where two fragments meet, a constant is per site, and is to be multiplied by both coverages. The adsorbate's atoms vibrate harmonically on a rigid slab, with imaginary modes and those under 50 cm⁻¹ raised to that, which understates the entropy of what is loosely bound.", "°C": [200, 300, 400], "forward": {"rev-vdW-DF2_zero_point_change_to_the_top_eV": -0.09, "rev-vdW-DF2_prefactor_over_the_top_at_300_°C_per_s": "1.2e+13", "log10_rate_constant_per_s": {"rev-vdW-DF2": [7.6, 8.6, 9.3], "r²SCAN+rVV10": [6.9, 8.0, 8.8], "optB88-vdW": [7.8, 8.8, 9.5], "RPBE": [7.8, 8.8, 9.5], "range": [0.9, 0.8, 0.7], "range_without_RPBE": [0.9, 0.8, 0.7]}}, "backward": {"rev-vdW-DF2_zero_point_change_to_the_top_eV": 0.01, "rev-vdW-DF2_prefactor_over_the_top_at_300_°C_per_s": "1.4e+13", "log10_rate_constant_per_s": {"rev-vdW-DF2": [2.0, 4.0, 5.4], "r²SCAN+rVV10": [0.8, 3.0, 4.5], "optB88-vdW": [2.5, 4.4, 5.7], "RPBE": [2.8, 4.6, 5.9], "range": [2.0, 1.6, 1.4], "range_without_RPBE": [1.7, 1.4, 1.2]}}, "from_the_gas": {"about": "Of an ideal gas that is trapped at every collision, and then either leaves or takes this step, on 15 sites a nm².", "collisions_per_site_and_s_at_10_Pa": [11000.0, 10000.0, 9200.0], "log10_chance_per_collision": {"rev-vdW-DF2": [0.0, 0.0, 0.0], "r²SCAN+rVV10": [0.0, 0.0, 0.0], "optB88-vdW": [0.0, 0.0, 0.0], "RPBE": [0.0, 0.0, 0.0], "range": [0.0, 0.0, 0.0], "range_without_RPBE": [0.0, 0.0, 0.0]}}}, "in_rev-vdW-DF2": {"apart": {"CH2CHCHCH2*": "C to 3 Mo; H to 1 Mo (×2); C to 1 Mo; C to 2 Mo (×2)", "CH2CHCHCH*": "C to 3 Mo (×2); H to 1 Mo (×2); C to 1 Mo; C to 2 Mo", "H*": "H to 3 Mo"}, "along_the_path": {"before": {"eV_against_the_top_on_the_structures_mesh": -0.34, "parting_C8–H10_Å": 1.15, "bonded": "C to 2 Mo (×2); C to 1 Mo; C to 3 Mo; H to 1 Mo"}, "top": {"eV_against_the_top_on_the_structures_mesh": 0.0, "parting_C8–H10_Å": 1.59, "bonded": "C to 2 Mo (×2); C to 1 Mo; C to 3 Mo; H to 1 Mo (×2)"}, "after": {"eV_against_the_top_on_the_structures_mesh": -0.97, "parting_C8–H10_Å": 2.77, "bonded": "C to 2 Mo (×2); C to 1 Mo; C to 3 Mo; H to 1 Mo; H to 3 Mo"}}, "at_the_top": {"bonds_to_the_slab_Å": {"C1–Mo(s)": [2.25, 2.54], "C4–Mo(s)": [2.43, 2.58], "C6–Mo(s)": [2.25], "C8–Mo(s)": [2.15, 2.35, 2.37], "H9–Mo(s)": [2.16], "H10–Mo(s)": [1.81]}, "own_bonds_Å": {"C1–C4": 1.49, "C4–C6": 1.45, "C6–C8": 1.44}, "bader_charge_e": -1.24, "bader_charges_e": {"C1": -0.35, "C4": -0.19, "C6": -0.15, "C8": -0.51}, "work_function_eV": {"clean": 4.84, "with_it": 4.3}, "d_band_centre_of_the_bonded_atoms_when_clean_eV": -0.21, "largest_move_of_a_slab_atom_Å": 0.2, "wavenumbers_cm-1": "1016i 153 168 233 257 332 415 453 504 526 595 670 725 825 843 881 957 1044 1060 1159 1193 1336 1348 1359 1587 2596 2789 2997 3026 3043", "structure_Å": "C1 0.00 0.00 2.01; H2 0.84 0.39 2.60; H3 -0.14 -1.09 2.22; C4 -1.23 0.82 2.20; H5 -1.06 1.75 2.74; C6 -2.59 0.34 2.31; H7 -3.24 0.83 3.04; C8 -3.07 -0.82 1.60; H9 -4.01 -1.24 2.08; H10 -2.14 -2.10 1.70; Mo(s) -0.15 1.05 0.03; Mo(s) 0.79 -1.46 0.08; Mo(s) -2.85 1.08 0.20; Mo(s) -1.94 -1.63 -0.04; Mo(s) -4.71 -1.43 0.04"}}, "notes": ["No barrier was sought between the gas and its adsorbed state."], "run_times": ["a search for a fragment's poses with the learned potential PET-MAD (74 atoms): 251 s on 16 vCPUs (AMD EPYC).", "a search for a step's saddles with the learned potential PET-MAD (74 atoms): 404 s on 16 vCPUs (AMD EPYC).", "rev-vdW-DF2 search for a saddle and its ends in our DFT code, with the learned potential PET-MAD choosing the steps, 2 runs (74 atoms): 304 to 543 s each on 16 vCPUs (AMD EPYC).", "rev-vdW-DF2 relaxation of a slab in our DFT code (64 atoms): 29 s on 16 vCPUs (AMD EPYC).", "rev-vdW-DF2 single point on a slab in our DFT code, with a search for lower electronic states, 3 runs (64 to 74 atoms): 19 to 242 s each on 16 vCPUs (AMD EPYC).", "r²SCAN+rVV10 single point on a slab in our DFT code, with a search for lower electronic states, 2 runs (64 to 74 atoms): 123 to 149 s each on 16 vCPUs (AMD EPYC).", "optB88-vdW single point on a slab in our DFT code, with a search for lower electronic states, 2 runs (64 to 74 atoms): 37 to 45 s each on 16 vCPUs (AMD EPYC).", "RPBE single point on a slab in our DFT code, with a search for lower electronic states, 2 runs (64 to 74 atoms): 32 to 40 s each on 16 vCPUs (AMD EPYC).", "searches for saddles and their ends with a learned potential, and not DFT (74 atoms): 13 s on one shared H100.", "rev-vdW-DF2 force constants of an adsorbate by finite differences in our DFT code, 2 runs (74 atoms): 334 to 376 s each on 16 vCPUs (AMD EPYC)."]}